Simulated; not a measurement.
{"formula": "HgSnCl4", "space_group": "C2/c", "property": "Bader charges", "method": {"name": "r²SCAN+rVV10, with Bader's analysis of the density", "program": "our DFT code", "known_error": "In our tests on over 100 crystals, our DFT code's and VASP's mean charges of an element differed by 0.01 e in the median, and by about 0.3 e at most, in perchlorates, where our DFT code's match a calculation with all the electrons."}, "notes": ["Sites are numbered by element in the order of the structure's list, and are given only where an element's atoms differ by 0.05 e or more.", "A Bader charge is not an oxidation state: in a salt it's usually smaller, and in an alloy it also counts how the atoms share the space.", "Our own script averages the atoms' charges, and gives any maximum of the density on a bond between two like atoms of a non-metal or metalloid to those atoms.", "The values leave out spin–orbit coupling.", "The remaining notes are on the crystal's structure and ground state.", "The gap of a halide in r²SCAN+rVV10 is typically 25 to 35% too narrow, by our tests."], "values": {"mean_charges_e": {"Hg": 0.9, "Sn": 1.36, "Cl": -0.57}, "charges_of_unlike_sites_e": {"Cl1": -0.48, "Cl2": -0.65}, "mean_basin_volumes_Å3": {"Hg": 22.6, "Sn": 23.1, "Cl": 30.3}}, "structure": {"cell": {"a": 9.922, "b": 14.599, "c": 6.812, "beta": 136.77}, "sites": [["Hg", "4e", 0, 0.1892, 0.25], ["Sn", "4e", 0, 0.5825, 0.25], ["Cl", "8f", 0.1879, 0.205, 0.1638], ["Cl", "8f", 0.2231, 0.4569, 0.3248]], "relaxed_in": "r²SCAN+rVV10", "starting_structure": "a calculated one from the Alexandria database"}, "ground_state": {"method": "r²SCAN+rVV10", "program": "our DFT code", "energy_above_hull_meV_per_atom": 29, "magnetic_order": "none"}, "run_times": {"this_property": ["Our DFT code, r²SCAN+rVV10 single point with Bader charges (12 atoms, 128 k-points): 8 s on 16 vCPUs (AMD EPYC)."]}}